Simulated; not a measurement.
{"formula": "CaIn2S4", "space_group": "Cccm", "property": "point defect", "of": {"defect": "Li on Ca's site"}, "method": {"name": "r²SCAN supercell at one k-point, searched from several starting structures in PBEsol, corrected for its size, and set against HSE06's band edges", "program": "VASP 6.6.1, with our DFT code for the band edges and the permittivity, and pydefect 0.10.1 for the correction", "known_error": "Twenty-four acceptors' levels were 0.26 eV from measured ones on average, and mostly too deep, and localised holes were up to 0.8 eV too deep; formation energies were 0.5 eV off for Schottky and Frenkel pairs, nearly all in halides, and a like calculation of neutral oxygen vacancies was 0.8 eV off."}, "notes": ["Charges from +3 to −1 were calculated, in a supercell of 56 atoms whose images lie 12.1 Å apart. There, at one mean-value k-point, away from Γ, VASP relaxed 18 defect structures with PBEsol, and then, with r²SCAN, the best at each charge that the defect held. A relaxation stops, often at its first step in the second functional, once it is predicted to gain under 4 meV more in the first or 8 meV in the second, and that gain is counted. One that runs out of steps may have up to 50 meV left. The size correction (after Kumagai and Oba) uses a static permittivity of 10.2 to 14.9 by axis.", "The remaining notes are on the crystal's structure and ground state.", "The gap in r²SCAN is typically 20 to 30% too narrow, by our tests."], "caution": "Some of these results are doubtful; see the notes after them.", "structure": {"cell": {"a": 6.544, "b": 10.208, "c": 10.259}, "sites": [["Ca", "4a", 0, 0, 0.25], ["In", "8l", 0.0036, 0.2813, 0], ["S", "8k", 0.25, 0.25, 0.1818], ["S", "8l", 0.2117, 0.9292, 0]], "relaxed_in": "r²SCAN", "starting_structure": "a calculated one from the Open Quantum Materials Database"}, "values": {"host_band_gap_eV": 3.11, "stable_charges": [0, -1], "further_charges_may_be_stable": true, "transition_levels": [{"charges": "0/-1", "above_valence_band_eV": 0.52, "below_conduction_band_eV": 2.59, "kind": "hole localised at the defect"}], "formation_energy_with_fermi_level_at_valence_band_top_eV": {"0": 1.83, "-1": 2.35}, "formation_energy_with_fermi_level_in_mid_gap_eV": 0.79, "growth_for_these_energies": {"favours_the_defect": "most", "chemical_potentials_from_elements_at_0_K_eV": {"Li": -2.77, "Ca": -4.92}, "in_equilibrium_with": ["the phases into which the crystal would decompose, in its place", "elemental S", "solid CaS from the Materials Project", "solid In₂S₃ from the Materials Project", "solid LiIn₅S₈ from OQMD"]}, "unpaired_electrons": {"0": 1, "-1": 0}, "capture_of_a_carrier": {"charge_before": 0, "captures": "electron", "zero_phonon_line_eV": 2.59, "relaxation_energy_eV": 0.75, "mean_phonon_energy_meV": 24, "huang_rhys_factor": 31.6, "classical_barrier_to_nonradiative_capture_eV": 1.13, "emission_peak_if_radiative_eV": 1.84, "emission_width_at_300_K_eV": 0.48}}, "ground_state": {"method": "r²SCAN", "program": "our DFT code", "energy_above_hull_meV_per_atom": 41, "magnetic_order": "none"}, "notes_on_the_results": {"notes": ["Aligned by the mean electrostatic potential, HSE06's valence-band top lies 0.39 eV below r²SCAN's, and its conduction-band bottom 0.09 eV above r²SCAN's, whose gap is 2.63 eV with the supercell's settings. Unless it is said below, a deep level stays put while those edges move, so its depth changes by that edge's shift.", "At the level (0/−1) the hole is localised on a pair of S that were 3.70 Å apart. Its energy is taken from the orbital that it empties, in the distorted cell with that orbital filled, since r²SCAN would spread it out, and moves with the valence-band top from r²SCAN to HSE06. It isn't known whether the defect can turn positive, since no starting structure put a second hole into the first one's distortion.", "At a charge of −1, it has 4 S at 2.62 to 2.72 Å, where Ca had 8 S at 3.00 to 3.11 Å (of which 4 S are now 3.73 to 3.99 Å away), and lies 1.1 Å off the site. At a charge of 0 the defect has the localised hole. It is shared by two S, which close from 3.70 to 3.17 Å and hold 53% and 22% of its orbital.", "These energies put the crystal 41 meV per atom above its competing phases of other formulas, so it is taken as level with them, which narrows the chemical potentials' range or fixes them.", "At a charge of 0 the defect can capture an electron from the conduction-band bottom, which frees 2.59 eV. The atoms then move, by 5.4 amu^½ Å in mass-weighted distance, and give 0.75 eV to phonons, so the emission peaks at 1.84 eV. Of that relaxation, 0.18 eV is the correction for the cell's size, mostly for the ions' polarisation beyond it. The motion and its forces are only those within the cell. By the forces that set off that motion, the phonons' mean energy is 24 meV, and so the Huang–Rhys factor is 32. That makes the band 0.31 eV wide at half its height in the cold, and 0.48 eV at 300 K. The two states' parabolas cross 1.1 eV up, which is the classical barrier to capture without light. Any error in HSE06's gap passes into these energies. Stiff modes rule the phonons' mean energy, so the Huang–Rhys factor is a lower bound. In our tests in GaN, this method's emission peaks were 0.15 to 0.9 eV too low.", "These further numbers aren't settled. A state at a charge of +1 isn't counted, since this method can't put a further, loosely held hole on the same footing as the trapped first one. If it is counted, then by r²SCAN's own states, at +3, +2, +1, 0 and −1, without the trapped one, (+1/−1) lies 0.32 eV above the valence-band top.", "With the Fermi level less than 0.76 eV below the conduction-band bottom its energy is below zero, so it would form until it had pushed the Fermi level back.", "Only the nearest neighbours are listed, so longer bonds may be left out. HSE06 often makes so wide a gap too narrow, by a few tenths of an eV or, in the widest, by over 2 eV, so levels may lie further from one edge or both than is given, and one just inside the true gap may be missed. The edges' error also passes into the formation energies of charged states, and of those with a shallow or localised carrier."]}, "run_times": {"this_property": ["Our DFT code, r²SCAN single point (14 atoms, 32 k-points): 16 s on 4 vCPUs (Intel Xeon).", "Our DFT code, HSE06 single point with band energies (14 atoms, 32 k-points, bands at 4 k-points): 4.3 min on 16 vCPUs (Intel Xeon).", "Our DFT code, r²SCAN single point with band energies (14 atoms, 75 k-points, bands at 4 k-points): 28 s on 4 vCPUs (Intel Xeon).", "Our DFT code, r²SCAN DFPT Γ-point phonons, permittivity and Born charges with their ground state (14 atoms, 48 k-points, further k-points of its own for the field's response): 32 s on 16 vCPUs (AMD EPYC).", "pydefect, finite-size charge corrections, 31 runs: 2 to 4 s each on 4 vCPUs, summing to 79 s.", "Its runs, timed or not, include those on the perfect crystal, and any on an element, but not those behind its hull of competing phases."]}}